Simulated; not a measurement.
{"subject": "β-Ga₂O₃ with P on 4.17% of the Ga sites (1.6×10²¹ cm⁻³)", "series": ["Dopants on 4.17% of the Ga sites of β-Ga₂O₃ (1.6×10²¹ cm⁻³)", "P on Ga in β-Ga₂O₃"], "host": {"name": "β-Ga₂O₃", "space_group": "C2/m", "conventional_vectors_ang": {"a": [12.256, 0.0, 0.005], "b": [0.0, 3.04, 0.0], "c": [-1.389, 0.0, 5.641]}, "about": "Its lattice was relaxed beforehand in our DFT code, with r²SCAN.", "conduction_edge_at": "Γ", "valence_edge_at": "a point 0.70 Å⁻¹ from Γ"}, "cell": {"about": "One neutral dopant in a periodic cell with the undoped lattice, so the dopants form an ordered array, all of them substitutional, with no pairs, clusters or compensating defects. It doesn't show whether so much can be dissolved, or how much of it would be active in a real sample. In particular, one neutral dopant can't form a negative DX centre by taking another's electron.", "formula": "Ga23O36P", "nearest_dopants_apart_ang": 8.7, "vectors_ang": [[4.74, 4.56, 5.643], [-4.74, 4.56, -5.643], [-7.517, 4.56, 5.638]]}, "structure": {"method": "r²SCAN in VASP 6.6.1 (our patched build), on a k-mesh of 3×3×3, through Γ, with our own optimiser. PBEsol first relaxed 12 starts with no symmetry in a cell of 60 atoms: the dopant on each of the 2 distinct sites, and on the best one or two, with its neighbours moved out or in, with a bond broken in either of two ways, and shaken. r²SCAN then relaxed the lowest few there, each with the symmetry that it nearly had, and the best once more with no symmetry and a bond stretched. That search was repeated in a cell of 30 atoms, where free electrons cost more, and its best form, if new, was tried too. A form with less symmetry is taken only if it's lower by about 0.03 eV. In r²SCAN, a dopant whose valence differs from the replaced atom's began with a moment, and unless one is given lost it, or was lower without it. A hybrid's own relaxation, which wasn't run, might trap a carrier that this leaves free.", "known_error": "The search can miss a lower form for a dopant with two or more spare electrons. ", "site": "Ga 4i, beside 4 O", "point_group": "m", "keeps_the_site's_symmetry": true, "dopant's_move_ang": 0.29, "bonds_ang": ["O 1.627", "O 1.690", "O 1.690", "O 2.293"], "the_replaced_atom's_bonds_ang": ["O 1.836", "O 1.841", "O 1.841", "O 1.869"], "atoms_near_the_dopant_ang": ["P 0.000 0.000 0.000", "O -0.040 0.000 1.627", "O -1.007 1.295 -0.407", "O -1.007 -1.295 -0.407", "O 1.289 0.000 -1.896", "Ga -0.090 2.986 -0.243", "Ga -0.091 -2.986 -0.243", "O 2.685 1.522 0.259", "O 2.685 -1.522 0.259", "Ga 2.968 0.000 -0.935", "Ga -0.067 1.568 2.791", "Ga -0.067 -1.568 2.791", "O 0.317 3.018 1.549", "O 0.317 -3.018 1.549", "O -3.396 0.000 0.318", "O -1.957 -1.533 2.423", "O -1.957 1.533 2.423", "Ga -3.031 -1.480 -0.856", "Ga -3.031 1.481 -0.856", "Ga -2.920 0.000 2.094", "O 1.175 3.036 -1.588", "O 1.175 -3.036 -1.588", "O -2.867 0.000 -2.254", "Ga 1.400 1.490 -3.064", "Ga 1.400 -1.490 -3.064", "O -0.550 -1.525 -3.311", "O -0.550 1.526 -3.311", "Ga -1.528 0.000 -3.590", "Ga 3.196 1.527 2.018", "Ga 3.196 -1.527 2.018", "O -0.140 0.000 4.105", "O 1.880 1.533 3.362", "O 1.880 -1.533 3.362"], "other_forms": [{"energy_over_it_eV": 0.14, "site": "Ga 4i, beside 4 O", "point_group": "m", "keeps_the_site's_symmetry": true, "dopant's_move_ang": 0.04, "bonds_ang": ["O 1.550", "O 1.552", "O 1.568", "O 1.568"]}, {"energy_over_it_eV": 0.26, "site": "Ga 4i, beside 4 O", "point_group": "m", "keeps_the_site's_symmetry": true, "dopant's_move_ang": 1.1, "bonds_ang": ["O 1.593", "O 1.626", "O 1.626", "Ga 2.413", "O 3.085"]}], "notes": ["Another site or form lies close, and the other methods might prefer it."]}, "lattice_strain": {"method": "r²SCAN in VASP 6.6.1 (our patched build): the doped cell's stress, less the undoped cell's and corrected for the plane waves' cutoff and the forces left on its atoms, over the host's stiffness. This is the strain that would free the cell, to first order, averaged over the dopant's orientations. It includes the free carriers' own effect. The bands below are at the undoped lattice, and the gap's further change is the undoped host's under this strain, in r²SCAN.", "known_error": "Against measured lattices, for 17 dopants in Si, Ge, diamond, GaAs, GaSb and two oxides, the median error in the strain over the dopants' density was 0.25 Å³, or 9%, with every sign right, which passed our check. In those oxides, Nb's in SrTiO₃ was 1% too large, and Sn's in In₂O₃ 37% too small. It has no layered host.", "mean_linear_strain_percent": 0.217, "by_axis_percent": {"along a": -0.273, "along b": -0.33, "normal to a and b": 1.255}, "linear_strain_over_the_dopants'_density_ang3": 1.37, "gap's_further_change_eV": -0.067}, "bands": {"method": "Each method is a self-consistent run in VASP 6.6.1 (our patched build) on the structure above, with a Gaussian smearing of 0.08 eV and no spin–orbit coupling. Our own script unfolds its orbitals by projecting them on the host's Bloch states. A doped cell's band edge is where most of the weight of the host's edge state has gone, so the dopant's own states may lie in the gap beyond it. Where the dopant splits degenerate states, an edge or valley is the mean of those that fold onto one k-point of the cell. Changes are from the same cell with no dopant, and an edge's own shift is against the mean potential at the cores of the host's atoms beyond the dopant's neighbours. A share on an atom is that of the weight within all the atoms' spheres. Carriers count as free where over half of their orbital (or 35%, if that gives a whole number of them) lies on the host's few states nearest the edge, or nearly all on its nearest dozen, and the edge itself holds some. Two filled orbitals that share one such state evenly count as one. The plane waves reach 430 eV, with the PAW files Ga_d_GW, O_GW and P_GW. Levels are from the doped cell's valence edge, and their ranges are over the k-points that were run. The dopant's own are the states with over a quarter of their weight on it, within the energies that were looked at. For these levels, an edge that isn't well defined is taken as the undoped cell's, aligned by the potential at the cores, or, in a cell with no free carriers or partly filled band, as its lowest empty level, if that is higher.", "known_error": "Which of a dopant's carriers are bound, and its own levels, weren't checked against measurements, and one dopant in a cell can't be a mixture of charge states. Mo on 6.25% of In₂O₃'s In sites has no free electrons here in HSE06, though measured Mo-doped films have 2 to 5×10²⁰ cm⁻³. In our tests on F in ZnO and Al in Si, a cutoff of 620 eV with finer grids moved the meta-GGAs' change of gap, Fermi level and mass by at most 1%. For Al in 54 atoms of Si, a finer k-mesh moved HSE06's by 3%, 1% and under 1%. The array's shape matters. For 147 dopants in two shapes of cell, scaled to one concentration, r²SCAN's change of gap differed by a median of 0.012 eV (28% of it), and for one in ten by over 0.04 eV, or more than its own size. ", "HSE06, a screened hybrid": {"k_mesh": "2×2×2, shifted off Γ", "spin": "It was run without spin.", "outcome": "It gives no free carriers.", "undoped_gap_eV": 4.149, "conduction_edge": {"note": "It isn't well defined, since the dopant spreads its weight over levels that lie well apart.", "split_between": [{"shift_eV": -1.614, "weight_percent": 29}, {"shift_eV": 0.416, "weight_percent": 68}]}, "valence_edge": {"shift_eV": 0.012, "weight_kept_percent": 78, "on_the_dopant_percent": 0.2}, "gap_between_the_cell's_filled_and_empty_bands_at_the_k_points_run_eV": 1.712, "conduction_band_at_the_level_that_one_electron_for_each_dopant_would_reach": {"slope_over_the_undoped_band's": 0.95, "with_only_the_seven_nearest_put_down_to_the_array": 0.94, "with_the_array's_own_slowing": 0.79, "weight_kept_percent": 79, "on_the_dopant_percent": 2.6, "mostly_in_its_shell": "p", "on_the_replaced_atom_when_undoped_percent": 2.0}, "impurity_bands_in_the_gap": [{"range_at_its_few_k_points_eV": [2.52, 2.84], "on_the_dopant_percent": 35, "on_its_neighbours_percent": 44, "can_hold_electrons": 2}], "dopant's_own_levels": [{"shell": "s", "range_at_its_few_k_points_eV": [2.73, 2.84], "on_the_dopant_percent": 35}], "energies_looked_at_eV": [-1.2, 8.1], "notes": ["Its k-mesh is too coarse to give a wide band's mean level or filling, and may part one such band into several entries."]}, "r²SCAN, a meta-GGA": {"k_mesh": "4×4×4, shifted off Γ", "spin": "It was run without spin.", "outcome": "It gives no free carriers.", "undoped_gap_eV": 2.964, "conduction_edge": {"note": "It isn't well defined, since the dopant spreads its weight over levels that lie well apart.", "split_between": [{"shift_eV": -0.888, "weight_percent": 44}, {"shift_eV": 0.522, "weight_percent": 52}]}, "valence_edge": {"shift_eV": 0.001, "weight_kept_percent": 81, "on_the_dopant_percent": 0.1, "split_between": [{"shift_eV": -0.053, "weight_percent": 11}, {"shift_eV": 0.01, "weight_percent": 70}]}, "gap_between_the_cell's_filled_and_empty_bands_at_the_k_points_run_eV": 0.988, "conduction_band_at_the_level_that_one_electron_for_each_dopant_would_reach": {"slope_over_the_undoped_band's": 0.95, "with_only_the_seven_nearest_put_down_to_the_array": 0.93, "with_the_array's_own_slowing": 0.77, "weight_kept_percent": 77, "on_the_dopant_percent": 3.1, "mostly_in_its_shell": "p", "on_the_replaced_atom_when_undoped_percent": 2.0}, "impurity_bands_in_the_gap": [{"mean_eV": 2.42, "range_eV": [2.08, 2.5], "filled_percent": 100, "on_the_dopant_percent": 33, "on_its_neighbours_percent": 44, "can_hold_electrons": 2}], "dopant's_own_levels": [{"shell": "s", "lies": "in the gap", "mean_eV": 2.43, "range_eV": [2.19, 2.5], "filled_percent": 100, "on_the_dopant_percent": 33}], "energies_looked_at_eV": [-1.1, 7.0]}, "TASK, a meta-GGA made for band gaps": {"k_mesh": "4×4×4, shifted off Γ", "spin": "It was run without spin.", "outcome": "It gives no free carriers.", "undoped_gap_eV": 4.058, "conduction_edge": {"note": "It isn't well defined, since the dopant spreads its weight over levels that lie well apart.", "split_between": [{"shift_eV": -1.412, "weight_percent": 29}, {"shift_eV": 0.385, "weight_percent": 68}]}, "valence_edge": {"shift_eV": 0.019, "weight_kept_percent": 77, "on_the_dopant_percent": 0.2}, "gap_between_the_cell's_filled_and_empty_bands_at_the_k_points_run_eV": 1.52, "conduction_band_at_the_level_that_one_electron_for_each_dopant_would_reach": {"slope_over_the_undoped_band's": 0.95, "with_only_the_seven_nearest_put_down_to_the_array": 0.93, "with_the_array's_own_slowing": 0.77, "weight_kept_percent": 78, "on_the_dopant_percent": 2.8, "mostly_in_its_shell": "p", "on_the_replaced_atom_when_undoped_percent": 2.2}, "impurity_bands_in_the_gap": [{"mean_eV": 2.85, "range_eV": [2.63, 2.9], "filled_percent": 100, "on_the_dopant_percent": 35, "on_its_neighbours_percent": 45, "can_hold_electrons": 2}], "dopant's_own_levels": [{"shell": "s", "lies": "in the gap", "mean_eV": 2.85, "range_eV": [2.69, 2.9], "filled_percent": 100, "on_the_dopant_percent": 35}], "energies_looked_at_eV": [-1.2, 7.9]}, "LAK, a meta-GGA made for gaps and bonding": {"k_mesh": "4×4×4, shifted off Γ", "spin": "It was run without spin.", "outcome": "It gives no free carriers.", "undoped_gap_eV": 3.243, "conduction_edge": {"note": "It isn't well defined, since the dopant spreads its weight over levels that lie well apart.", "split_between": [{"shift_eV": -1.039, "weight_percent": 39}, {"shift_eV": 0.465, "weight_percent": 58}]}, "valence_edge": {"shift_eV": 0.008, "weight_kept_percent": 80, "on_the_dopant_percent": 0.1}, "gap_between_the_cell's_filled_and_empty_bands_at_the_k_points_run_eV": 1.137, "conduction_band_at_the_level_that_one_electron_for_each_dopant_would_reach": {"slope_over_the_undoped_band's": 0.95, "with_only_the_seven_nearest_put_down_to_the_array": 0.93, "with_the_array's_own_slowing": 0.77, "weight_kept_percent": 77, "on_the_dopant_percent": 3.0, "mostly_in_its_shell": "p", "on_the_replaced_atom_when_undoped_percent": 2.1}, "impurity_bands_in_the_gap": [{"mean_eV": 2.5, "range_eV": [2.2, 2.56], "filled_percent": 100, "on_the_dopant_percent": 33, "on_its_neighbours_percent": 45, "can_hold_electrons": 2}], "dopant's_own_levels": [{"shell": "s", "lies": "in the gap", "mean_eV": 2.5, "range_eV": [2.29, 2.56], "filled_percent": 100, "on_the_dopant_percent": 33}], "energies_looked_at_eV": [-1.2, 7.2]}, "agreement": "The methods agree on the number of free carriers."}, "run_times": ["PBEsol relaxation of a doped cell in VASP, 24 runs (30 to 60 atoms): 67 to 1,062 s each on 8 vCPUs (AMD EPYC, Intel Xeon).", "r²SCAN relaxation of a doped cell in VASP, 9 runs (30 to 60 atoms): 608 to 3,444 s each on 32 vCPUs (AMD EPYC, Intel Xeon).", "r²SCAN relaxation of a doped cell in VASP, 3 runs (30 atoms): 1,233 to 1,294 s each on 16 vCPUs (AMD EPYC, Intel Xeon).", "r²SCAN bands of the doped cell in VASP (60 atoms): 820 s on 32 vCPUs (AMD EPYC).", "r²SCAN stress of the doped cell in VASP (60 atoms): 1,088 s on 32 vCPUs (AMD EPYC).", "r²SCAN stress of the undoped cell in VASP (60 atoms): 1,383 s on 32 vCPUs (AMD EPYC).", "r²SCAN bands of the undoped cell in VASP (60 atoms): 1,016 s on 32 vCPUs (AMD EPYC).", "TASK bands of the doped cell in VASP (60 atoms): 823 s on 32 vCPUs (AMD EPYC).", "TASK bands of the undoped cell in VASP (60 atoms): 1,125 s on 32 vCPUs (AMD EPYC).", "LAK bands of the doped cell in VASP (60 atoms): 755 s on 32 vCPUs (AMD EPYC).", "LAK bands of the undoped cell in VASP (60 atoms): 1,066 s on 32 vCPUs (AMD EPYC).", "HSE06 bands of the doped cell in VASP (60 atoms): 4,278 s on 32 vCPUs (AMD EPYC).", "HSE06 bands of the undoped cell in VASP (60 atoms): 4,177 s on 32 vCPUs (AMD EPYC)."]}